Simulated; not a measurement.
{"formula": "Mg2Rh3In", "space_group": "P4/mmm", "property": "orbital make-up of the electronic states", "method": {"name": "r²SCAN, with Löwdin's projections of the states", "program": "our DFT code", "known_error": "In our tests on 61 crystals, our DFT code and VASP agreed within 0.05 eV on a centre and 1 point on a share nine times in ten, but another choice of orbitals often changes a share by 10 to 60% of itself, and typically moves a centre by 0.1 eV, or by 0.3 for an early metal's d and 0.7 for a metal's p."}, "notes": ["Our DFT code projects the states on free atoms' orbitals, made orthogonal by Löwdin's method, and our own script averages over energy, so counts and shares are approximate.", "A shell's centre is the mean energy of the middle 80% of its filled states, over all its element's atoms, and its marks are the means around their 10% and 90% points. Its count includes its share of the bonds, so a formally empty shell has one too.", "Energies are from the Fermi level, and states are counted down to −12 eV, or −17 for In 5s and In 5p. A shell may have gaps between its marks, so its centre is a mean and needn't be a level. Weight in a distant band can pull a mark far out, and the centre too.", "Densities of states are of both spins, and are converged to about 5%, except beside narrow peaks and in dips. Those at the Fermi level are averaged over about 0.1 eV, so beside a steep edge they take in its tail.", "The rest of the states lies in shells that aren't named, such as most elements' outer s, or in no orbital, as between the atoms. Most metals' empty p shells aren't projected on, so their neighbours' counts and shares take in part of that weight.", "These states are calculated without spin–orbit coupling, which would split In 5p."], "caution": "The crystal's structure or ground state is in some doubt; see the notes after the results.", "values": {"filled_shells": {"Rh 4d": {"electrons_per_atom": 8.7, "centre_eV": -1.86, "lower_mark_eV": -3.5, "upper_mark_eV": -0.6}, "In 5s": {"electrons_per_atom": 1.0, "centre_eV": -6.37, "lower_mark_eV": -8.6, "upper_mark_eV": -2.8}, "In 5p": {"electrons_per_atom": 2.1, "centre_eV": -3.59, "lower_mark_eV": -6.9, "upper_mark_eV": -0.8}}, "states_at_the_fermi_level_per_eV_per_atom": 0.39, "mean_states_per_eV_per_atom_in_ranges_from_the_fermi_level": {"−1.5 to 0 eV": 1.35, "−0.3 to 0 eV": 0.47, "0 to 0.3 eV": 0.35, "0 to 1.5 eV": 0.27}, "shares_at_the_fermi_level_percent": {"Rh 4d": 67, "In 5p": 9, "In 5s": 1, "the rest": 23}, "states_at_the_fermi_level_per_eV_per_atom_of_its_element": {"Rh 4d": 0.51, "In 5s": 0.031, "In 5p": 0.21}}, "structure": {"cell": {"a": 3.138, "c": 9.338}, "sites": [["Mg", "2g", 0, 0, 0.162], ["Rh", "1c", 0.5, 0.5, 0], ["Rh", "2h", 0.5, 0.5, 0.3288], ["In", "1b", 0, 0, 0.5]], "relaxed_in": "r²SCAN", "starting_structure": "a calculated one from the Alexandria database"}, "ground_state": {"method": "r²SCAN", "program": "our DFT code", "energy_above_hull_meV_per_atom": 29, "magnetic_order": "none"}, "notes_on_the_results": {"notes": ["Within 1.5 eV of the Fermi level the density of states, per eV and atom and averaged over about 0.1 eV, is highest (2.15) at −1.00 eV. It stays above half of that from −1.98 to −0.43 eV, which reaches beyond those 1.5 eV. Within 1.5 eV of the Fermi level it is lowest (0.15) at +0.70 eV.", "The remaining notes are on the crystal's structure and ground state.", "Another structure of this formula, one from Alexandria in space group Cmmm, lies 20 meV per atom below the crystal."]}, "run_times": {"this_property": ["Our DFT code, r²SCAN single point with density of states (6 atoms, 484 k-points, 3,087-point k-mesh for the density of states): 43 s on 4 vCPUs (Intel Xeon)."]}}